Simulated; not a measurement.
{"formula": "Ag3CuS2", "space_group": "I4_1/amd", "property": "an insulator's quasiparticle gap, with spin–orbit coupling", "method": {"name": "G₀W₀ with spin–orbit coupling, starting from the crystal as relaxed in r²SCAN", "program": "dft", "run_in": "G₀W₀ with spin–orbit coupling", "as_run": ["G₀W₀ from r²SCAN, by the DFT code, on the structure that r²SCAN relaxed in the DFT code, with the screening's full dependence on frequency and without phonons. Each band edge is then moved as spin–orbit coupling moves it in r²SCAN."], "by_quantity": ["band gap, least direct gap: G₀W₀ from r²SCAN, plus r²SCAN's shift by spin–orbit coupling"], "in_general": "One step of many-body perturbation theory corrects the band edges, usually r²SCAN's. With elements beyond Ni, each then moves as spin–orbit coupling moves it in r²SCAN. Excitons and phonons are left out. On 23 heavy-atom crystals it missed measured gaps by 0.2 eV on average and 0.9 at worst, mostly too wide. Beyond those, CsF's was 0.8 too narrow. Copper's filled d levels make gaps about 1 eV too narrow, probably partly because our basis is incomplete. The DFT code calculates the quasiparticle levels, and r²SCAN's with and without the coupling. Our own scripts extrapolate the first in plane waves and k-points, interpolate them onto the crystal's denser bands, and add the coupling's effect.", "caveats": ["No parameter was fitted to measurement, but r²SCAN is G₀W₀'s usual start here because it came nearest to measured gaps in tests, which may have included this crystal."]}, "notes": ["G₀W₀ from r²SCAN, by the DFT code, on the structure that r²SCAN relaxed in the DFT code, with the screening's full dependence on frequency and without phonons. Each band edge is then moved as spin–orbit coupling moves it in r²SCAN."], "values": {"band_gap_by_G₀W₀_plus_r²SCAN's_shift_by_spin–orbit_coupling_in_eV": 0.91, "least_direct_gap_by_G₀W₀_plus_r²SCAN's_shift_by_spin–orbit_coupling_in_eV": 0.91, "excess_of_the_least_direct_gap_over_the_band_gap_by_G₀W₀_plus_r²SCAN's_shift_by_spin–orbit_coupling_in_eV": 0}, "structure": {"origin_choice": 2, "cell": {"a": 8.537, "c": 12.064}, "sites": [["Ag", "8c", 0, 0, 0], ["Ag", "16g", 0.3153, 0.5653, 0.875], ["Cu", "8e", 0, 0.25, 0.2245], ["S", "16h", 0, -0.0023, 0.2131]], "relaxed_in": "r²SCAN", "starting_structure": "a measured one from the Crystallography Open Database"}, "notes_on_the_results": {"notes": ["Band gap in G₀W₀, with spin–orbit coupling: 0.91 eV, direct, at Γ. Without the coupling the band gap is 0.92 eV. The steps and the error that follow are of that gap.", "In r²SCAN, G₀W₀'s two edge states lie 0.47 eV apart. With bare exact exchange in place of r²SCAN's exchange and correlation they would lie 5.7 eV apart, so screening takes back 4.8 eV. The quasiparticles' weights Z are 0.75 at the top and 0.76 at the bottom.", "Convergence: 27 k-points, with the screening and the empty bands cut off at 100 eV, give an unconverged 0.81 eV. Extrapolating the mesh, from 16 and 27 points, changes that by −0.02 eV. Extrapolating the basis, by runs with harder PAW files and cutoffs of up to 260 eV on a coarser mesh, and by a remainder that is fitted to higher cutoffs in small cells, changes it by +0.13 eV. The numerical error is about ±0.06 eV, mostly from the basis."], "on_the_method": {"caveats": ["The numerical error is about ±0.06 eV, mostly from the basis."], "uncertainty_of_the_calculation": {"band gap": "0.06 eV"}}}, "run_times": {"this_calculation": ["G₀W₀@r²SCAN quasiparticle energies with their ground state, 2 runs (24 atoms): 64 s (1 k-point, 4,361 bands, 260 eV screening cutoff) and 66 s (16 k-points, 1,174 bands, 100 eV screening cutoff) on 16 vCPUs.", "G₀W₀@r²SCAN quasiparticle energies with their ground state (24 atoms, 3×3×3 k-mesh, 1,174 bands, 100 eV screening cutoff): 30 s on 60 vCPUs (AMD EPYC).", "G₀W₀@r²SCAN quasiparticle energies with their ground state, 3 runs (24 atoms, 1 k-point): from 10 s (1,174 bands, 100 eV screening cutoff) to 38 s (2,292 bands, 165 eV screening cutoff) on 4 vCPUs (AMD EPYC), summing to 64 s.", "r²SCAN single point with band energies (24 atoms, 75 k-points, bands at 7 k-points): 14 s on 4 vCPUs (AMD EPYC).", "r²SCAN+SOC single point with band energies (24 atoms, 75 k-points, with a search for the band edges over many further k-points): 41 s on 16 vCPUs (AMD EPYC).", "Together these used 81 vCPU-minutes."]}}